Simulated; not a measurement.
{"step": "H2* + Br* → HBr* + H*", "face": "Al₃Ti(110)", "about": "Part of a network of reactions for the thermal atomic layer deposition of Al3Ti on itself. The slab was cut from the crystal at rev-vdW-DF2's lattice (a = 3.833, c = 8.610 Å), and is 8.1 Å thick, with its lowest 57% of atoms held and Al outermost. In rev-vdW-DF2 it had the lowest surface energy of 23 endings of 9 low-index faces that aren't polar, each in its smallest cell, at chemical potentials midway between those of the film's equilibria with its two neighbouring solids. In rev-vdW-DF2's tests of this slab with Cl, CO and an adatom, a finer k-mesh than the energies' moved an energy of adsorption by up to 0.03 eV (1.9%), a wider cell (where the site was the same) by 0.007 eV (0.5%), and more held layers by 0.07 eV (4.5%), where the percentages are of those energies' mean size.", "method": "Plane-wave PAW DFT in our DFT code. rev-vdW-DF2 made the structures and vibrations, from starts that learned potentials proposed, and r²SCAN+rVV10, optB88-vdW and RPBE are single points on those structures. optB88-vdW is close kin to rev-vdW-DF2, so their agreement shows little, and RPBE has no dispersion, so it binds large fragments too weakly. A star marks what is adsorbed. Each fragment is alone in its cell on a clean face, where a film that grows is crowded and rough. Energies are electronic, with no zero-point energy unless they say so. The slab is Al66Ti18, with its lowest 48 atoms held, in a cell of 1.40 nm² by 25 Å, with a dipole correction. Its k-mesh is 2×2 shifted for structures and 3×3 shifted for energies, which are extrapolated from a Gaussian smearing of 0.2 eV. Each energy had a search for lower electronic states. rev-vdW-DF2's also tested for a magnet, and the other methods have spin only where it found one. Wavenumbers are with the slab held still, so by the reduced mass the stretch of a bond to one of its atoms is too low, by up to about half where that atom is much the lighter. Reactants and products are each at their lowest found, and apart, from runs that aren't among those timed here. For a metal complex that any cycle doses, a whole silane, H2, O2, O3 and N2O, that is only among the forms in which it lands from the gas. Atoms count as bonded within 1.22 times the sum of their covalent radii plus 0.1 Å, and hollows of different stacking aren't told apart.", "search": "The learned potential PET-MAD began 18 scans and 40 guesses with the bonds half made, and refined the lowest, which it also tried at 24 other places. Another learned potential climbed from 32 copies of the lowest tops. DFT tried 3 of the lowest paths, and a lower one may exist. Moves between sites and conformers are taken to be faster than the step. One calculator jumped between all these structures, which is the likely cause of any warning on its trajectory's energy.", "known_errors": ["Against 15 barriers of small molecules on Ru, Rh, Ir and NiAl, derived from measurements (three are those of functionals that match molecular beams, one of them RPBE), the mean absolute error was 0.41 eV (46% of the mean size) in rev-vdW-DF2, 0.50 (55%) in r²SCAN+rVV10, 0.35 (39%) in optB88-vdW and 0.16 (18%) in RPBE. On average rev-vdW-DF2 put the 7 from the gas 0.56 eV (77%) too low, the 5 splittings on the surface 0.29 eV (31%) too low and the 3 recombinations 0.28 eV (22%) too high. In rev-vdW-DF2, 29 differences between them of over 0.2 eV (0.87 on average) were 58% off, and 86% had the right sign. So rev-vdW-DF2 missed our pass mark (0.2 eV and 25%, with differences under 50% off and 85% right in sign). RPBE met it. Trends between faces are barely tested. No measured case had a halogen, a precursor or a large ligand, or was on Mo or a silicide.", "A random 162 steps were searched again on PET-MAD alone, about three times as hard and from another seed. In rev-vdW-DF2 its top was over 0.1 eV lower (about 14% of a typical barrier) in 24, and that much higher in 11. Only 10 of the lower ones were converged saddles that lead to the products, and those were at most 0.5 eV lower.", "As a test of the program alone, VASP made r²SCAN+rVV10 single points on the same structures for 1099 steps of smaller fragments without spin. Its barriers differed from our DFT code's by a mean 0.004 eV (0.6% of their mean size), and by at most 0.03."], "outcome": "The top is a saddle that was converged on DFT's forces, with a negative curvature along its mode. DFT relaxations from its two sides gave the structures before and after it. Those could stop at 0.05 eV/Å, so either may be a shelf and no true minimum. It's the highest point of a path of several stages, not all of which DFT followed.", "top_above_the_reactants_eV": {"rev-vdW-DF2": 1.32, "r²SCAN+rVV10": 1.37, "optB88-vdW": 1.41, "RPBE": 1.47, "range": "0.15 eV, 11% of their mean size (0.09 eV without RPBE)"}, "reaction_energy_eV": {"rev-vdW-DF2": 1.16, "r²SCAN+rVV10": 1.19, "optB88-vdW": 1.22, "RPBE": 1.23, "range": "0.07 eV, 6% of their mean size (0.06 eV without RPBE)", "signs": "agree"}, "rates": {"about": "By transition-state theory, at kT/h over the highest in free energy of the top and the two sides, with no tunnelling, diffusion or count of equivalent paths. Where two fragments meet, a constant is per site, and is to be multiplied by both coverages. The adsorbate's atoms vibrate harmonically on a rigid slab, with imaginary modes and those under 50 cm⁻¹ raised to that, which understates the entropy of what is loosely bound.", "°C": [200, 300, 400], "forward": {"rev-vdW-DF2_zero_point_change_to_the_top_eV": -0.04, "rev-vdW-DF2_prefactor_over_the_top_at_300_°C_per_s": "1.4e+10", "log10_rate_constant_per_s": {"rev-vdW-DF2": [-3.4, -1.2, 0.4], "r²SCAN+rVV10": [-3.9, -1.6, 0.0], "optB88-vdW": [-4.4, -2.0, -0.3], "RPBE": [-5.0, -2.4, -0.7], "range": [1.6, 1.2, 1.1], "range_without_RPBE": [1.0, 0.8, 0.7]}}, "backward": {"rev-vdW-DF2_zero_point_change_to_the_top_eV": -0.06, "rev-vdW-DF2_prefactor_over_the_top_at_300_°C_per_s": "2.4e+12", "log10_rate_constant_per_s": {"rev-vdW-DF2": [11.3, 11.5, 11.6], "r²SCAN+rVV10": [11.1, 11.4, 11.5], "optB88-vdW": [11.0, 11.3, 11.5], "RPBE": [10.5, 10.9, 11.1], "range": [0.8, 0.6, 0.5], "range_without_RPBE": [0.3, 0.2, 0.1]}}}, "in_rev-vdW-DF2": {"apart": {"H2*": "no bond to the slab", "Br*": "Br to 2 Al", "HBr*": "no bond to the slab", "H*": "H to 2 Al and 1 Ti"}, "along_the_path": {"before": {"eV_against_the_top_on_the_structures_mesh": -1.39, "parting_H1–H2_Å": 0.92, "forming_H2–Br3_Å": 2.68, "bonded": "H to 1 Ti (×2); Br to 2 Al"}, "top": {"eV_against_the_top_on_the_structures_mesh": 0.0, "parting_H1–H2_Å": 1.39, "forming_H2–Br3_Å": 1.54, "bonded": "H to 1 Al and 1 Ti; Br to 1 Al"}, "after": {"eV_against_the_top_on_the_structures_mesh": -0.16, "parting_H1–H2_Å": 2.83, "forming_H2–Br3_Å": 1.48, "bonded": "H to 2 Al and 1 Ti"}}, "at_the_top": {"bonds_to_the_slab_Å": {"H1–Al(s)": [1.88], "H1–Ti(s)": [1.9], "Br3–Al(s)": [2.95]}, "own_bonds_Å": {"H2–Br3": 1.54}, "bader_charge_e": -0.81, "bader_charges_e": {"H1": -0.65, "H2": 0.18, "Br3": -0.34}, "work_function_eV": {"clean": 4.3, "with_it": 4.35}, "d_band_centre_of_the_bonded_atoms_when_clean_eV": 1.23, "largest_move_of_a_slab_atom_Å": 0.13, "wavenumbers_cm-1": "276i 26 39 121 382 536 653 1141 1461", "structure_Å": "H1 0.00 0.00 0.52; H2 0.87 0.00 1.60; Br3 1.64 0.70 2.74; Ti(s) 0.62 -0.52 -1.21; Al(s) -0.71 1.64 -0.07; Al(s) 2.11 1.70 0.01"}}, "run_times": ["a search for a fragment's poses with the learned potential PET-MAD (86 atoms): 191 s on 16 vCPUs (Intel Xeon).", "a search for a step's saddles with the learned potential PET-MAD (87 atoms): 1,109 s on 16 vCPUs (AMD EPYC).", "rev-vdW-DF2 search for a saddle and its ends in our DFT code, with the learned potential PET-MAD choosing the steps, 2 runs (87 atoms): 404 to 419 s each on 16 vCPUs (AMD EPYC).", "rev-vdW-DF2 relaxation of a slab in our DFT code (84 atoms): 22 s on 16 vCPUs (AMD EPYC).", "rev-vdW-DF2 single point on a slab in our DFT code, with a search for lower electronic states, 3 runs (84 to 87 atoms): 16 to 228 s each on 16 vCPUs (AMD EPYC).", "r²SCAN+rVV10 single point on a slab in our DFT code, with a search for lower electronic states, 2 runs (84 to 87 atoms): 75 to 87 s each on 16 vCPUs (AMD EPYC).", "optB88-vdW single point on a slab in our DFT code, with a search for lower electronic states, 2 runs (84 to 87 atoms): 23 to 34 s each on 16 vCPUs (AMD EPYC).", "RPBE single point on a slab in our DFT code, with a search for lower electronic states, 2 runs (84 to 87 atoms): 21 to 23 s each on 16 vCPUs (AMD EPYC).", "searches for saddles and their ends with a learned potential, and not DFT (87 atoms): 5 s on one shared H100.", "rev-vdW-DF2 force constants of an adsorbate by finite differences in our DFT code (87 atoms): 231 s on 16 vCPUs (AMD EPYC)."]}